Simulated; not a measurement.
{"formula": "Ca4Ga3Sn", "space_group": "Pmm2", "property": "Mössbauer parameters", "of": {"nucleus": "119Sn"}, "method": {"name": "r²SCAN", "program": "dft", "known_error": "In our tests its isomer shifts missed 27 measured ones by 0.12 mm/s on average, and its splittings were typically a quarter off, and too large for tin(II)."}, "notes": ["The parameters are for atoms at rest. Velocities are for the γ ray of 23.87 keV. The splitting has the sign of eQVzz, for the excited level's tabulated quadrupole moment Q of −132 mb (Stone, IAEA, INDC(NDS)-0833, 2021).", "The isomer shift is against CaSnO₃ or SnO₂, from the density at the nucleus by a straight line that is fitted to the measured shifts of 27 sites. How well it ranks similar crystals hasn't been tested.", "Spin–orbit coupling is left out, which can move the gradients at and beside Sn. In our tests it moved some heavy elements' by next to nothing, and Bi's in Bi₂Se₃ by over half."], "structure": {"cell": {"a": 4.314, "b": 4.543, "c": 11.187}, "sites": [["Ca", "1a", 0, 0, 0], ["Ca", "1b", 0, 0.5, 0.495], ["Ca", "1c", 0.5, 0, 0.7108], ["Ca", "1d", 0.5, 0.5, 0.2214], ["Ga", "1a", 0, 0, 0.2949], ["Ga", "1b", 0, 0.5, 0.7773], ["Ga", "1c", 0.5, 0, 0.4191], ["Sn", "1d", 0.5, 0.5, 0.9287]], "relaxed_in": "r²SCAN", "starting_structure": "a calculated one from the Alexandria database"}, "values": {"sites": {"Sn": {"isomer_shift_mm_per_s": 1.87, "quadrupole_splitting_mm_per_s": 0.62, "Vzz_1e21_V_per_m2": -7.15, "asymmetry": 0.48, "Vzz_axis": "along b"}}}, "ground_state": {"method": "r²SCAN", "program": "dft", "energy_above_hull_meV_per_atom": 45, "magnetic_order": "none"}, "notes_on_the_results": {"notes": ["By Löwdin's projections, Sn's valence shell holds 1.33 s and 3.23 p electrons, of which the p orbital along the axis of Vzz holds 1.20 electrons, and the two across it 1.01 each on average. These counts move charge from anions to cations, so they compare only between sites with like neighbours, and to about 0.03 electron. In our tests an imbalance of under 0.2 electron followed the gradient poorly. In a few test crystals an s electron was worth about +3.6 mm/s of shift, and a p electron −0.4."]}, "run_times": {"this_property": ["r²SCAN single point with electric field gradients, 2 runs (8 atoms): 17 s (800 k-points) and 29 s (1,820 k-points) on 16 vCPUs (AMD EPYC).", "r²SCAN single point (8 atoms, 384 k-points): 56 s on 4 vCPUs (AMD EPYC).", "Together these used 16 vCPU-minutes."]}}